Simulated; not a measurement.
{"formula": "Hf3C2As", "space_group": "P6_3/mmc", "property": "plasma frequency and Fermi velocity", "method": {"name": "r²SCAN", "program": "The DFT code and BoltzTraP2 26.3.1", "known_error": "In our tests on 28 metals, its plasma frequencies missed the measured ones by 13% in the median and were mostly too high, most of all in the magnets Fe and FeSn, at 1.7 and 2.6 times the measured."}, "notes": ["BoltzTraP2 interpolated the bands from 300 irreducible k-points. The sums over the Fermi surface are at 300 K, without spin–orbit coupling. The plasma frequency is Drude's, unscreened. All electrons are taken to have one mean free path λ, which isn't calculated. Correlations that make electrons heavier are left out."], "structure": {"cell": {"a": 3.389, "c": 17.688}, "sites": [["Hf", "2a", 0, 0, 0], ["Hf", "4f", "1/3", "2/3", 0.1432], ["C", "4f", "1/3", "2/3", 0.5771], ["As", "2b", 0, 0, 0.25]], "relaxed_in": "r²SCAN", "starting_structure": "a calculated one from the Open Quantum Materials Database"}, "values": {"plasma_frequency_eV": 4.44, "rms_fermi_velocity_1e5_m_per_s": 6.23, "resistivity_times_mean_free_path_1e-16_ohm_m2": 16.0, "lowest_plasma_frequency_eV": 2.22, "highest_plasma_frequency_eV": 5.21, "resistivity_times_mean_free_path_along_best_axis_1e-16_ohm_m2": 11.7, "resistivity_times_mean_free_path_along_worst_axis_1e-16_ohm_m2": 63.2}, "ground_state": {"method": "r²SCAN", "program": "dft", "energy_above_hull_meV_per_atom": 0, "magnetic_order": "none"}, "notes_on_the_results": {"notes": ["The plasma frequency is 5.21 eV in the ab plane and 2.22 along c, with a root mean square of 4.44. On their own k-mesh, these sums have 0.28 states per eV and atom at the Fermi level.", "The resistivity times λ is 11.7 × 10⁻¹⁶ Ω m² in the ab plane and 63.2 along c, with a harmonic mean of 16.0."]}, "run_times": {"this_property": ["r²SCAN single point with band energies (12 atoms, 432 k-points, bands at 48 k-points): 20 s on 4 vCPUs (AMD EPYC).", "r²SCAN single point with band energies, 4 runs (12 atoms, 432 k-points): from 7 s (bands at 120 k-points) to 25 s (bands at 320 k-points) on 16 vCPUs (AMD EPYC), summing to 72 s.", "BoltzTraP2, band interpolation and Boltzmann transport, 3 runs (12 atoms, 7 bands): from 4 s (120 irreducible k-points) to 6 s (48 irreducible k-points) on 4 vCPUs (AMD EPYC), summing to 15 s.", "Together these used 22 vCPU-minutes."]}}